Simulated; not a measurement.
{"formula": "Ti2CuSi2", "space_group": "C2/m", "property": "orbital make-up of the electronic states", "method": {"name": "r²SCAN, with Löwdin's projections of the states", "program": "our DFT code", "known_error": "In our tests on 61 crystals, our DFT code and VASP agreed within 0.05 eV on a centre and 1 point on a share nine times in ten, but another choice of orbitals often changes a share by 10 to 60% of itself, and typically moves a centre by 0.1 eV, or by 0.3 for an early metal's d and 0.7 for a metal's p."}, "notes": ["Our DFT code projects the states on free atoms' orbitals, made orthogonal by Löwdin's method, and our own script averages over energy, so counts and shares are approximate.", "A shell's centre is the mean energy of the middle 80% of its filled states, over all its element's atoms, and its marks are the means around their 10% and 90% points. Its count includes its share of the bonds, so a formally empty shell has one too.", "Energies are from the Fermi level, and states are counted down to −12 eV, or −17 for Ti 3d and Si 3p. A shell may have gaps between its marks, so its centre is a mean and needn't be a level. Weight in a distant band can pull a mark far out, and the centre too.", "Densities of states are of both spins, and are converged to about 5%, except beside narrow peaks and in dips. Those at the Fermi level are averaged over about 0.1 eV, so beside a steep edge they take in its tail.", "The rest of the states lies in shells that aren't named, such as most elements' outer s, or in no orbital, as between the atoms. Most metals' empty p shells aren't projected on, so their neighbours' counts and shares take in part of that weight."], "structure": {"cell": {"a": 9.541, "b": 3.693, "c": 9.046, "beta": 117.41}, "sites": [["Ti", "4i", 0.0102, 0, 0.1772], ["Ti", "4i", 0.1909, 0, 0.6033], ["Cu", "4i", 0.2907, 0, 0.1543], ["Si", "4i", 0.3612, 0, 0.9317], ["Si", "4i", 0.4678, 0, 0.6108]], "relaxed_in": "r²SCAN", "starting_structure": "a calculated one from the Alexandria database"}, "values": {"filled_shells": {"Ti 3d": {"electrons_per_atom": 3.0, "centre_eV": -1.77, "lower_mark_eV": -5.4, "upper_mark_eV": -0.3}, "Cu 3d": {"electrons_per_atom": 9.6, "centre_eV": -4.34, "lower_mark_eV": -5.4, "upper_mark_eV": -2.9}, "Si 3p": {"electrons_per_atom": 3.2, "centre_eV": -3.79, "lower_mark_eV": -7.3, "upper_mark_eV": -1.4}}, "states_at_the_fermi_level_per_eV_per_atom": 0.51, "mean_states_per_eV_per_atom_in_ranges_from_the_fermi_level": {"−1.5 to 0 eV": 0.57, "−0.3 to 0 eV": 0.63, "0 to 0.3 eV": 0.51, "0 to 1.5 eV": 0.53}, "shares_at_the_fermi_level_percent": {"Ti 3d": 79, "Si 3p": 9, "Cu 3d": 4, "the rest": 8}, "states_at_the_fermi_level_per_eV_per_atom_of_its_element": {"Ti 3d": 1.01, "Cu 3d": 0.11, "Si 3p": 0.11}}, "ground_state": {"method": "r²SCAN", "program": "our DFT code", "energy_above_hull_meV_per_atom": 33, "magnetic_order": "none"}, "notes_on_the_results": {"notes": ["Within 1.5 eV of the Fermi level the density of states, per eV and atom and averaged over about 0.1 eV, is highest (0.81) at −0.95 eV. It stays above half of that from −1.18 to +0.33 eV. Within 1.5 eV of the Fermi level it is lowest (0.24) at +0.45 eV."]}, "run_times": {"this_property": ["Our DFT code, r²SCAN single point with density of states (10 atoms, 11×11×11 k-mesh, 20×20×20 k-mesh for the density of states): 87 s on 16 vCPUs (AMD EPYC)."]}}